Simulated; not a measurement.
{"formula": "Ca3ZnCoO6", "space_group": "C2/c", "property": "dielectric response", "method": {"name": "r²SCAN+U (U = 2.3 eV on Co) finite displacements for the vibrations and the Born charges, by forces and Berry phases, and HSE06 perturbation theory for the electronic permittivity, at 0 K, in its magnetic order", "program": "dft", "known_error": "In our tests of this method on magnetic insulators in which HSE06 gave a value, most of them with a U, the electronic permittivity was typically 5% from the measured one (12 crystals, whose mean errors reached 10%), and the static one typically 7% (15, many measured at room temperature, whose mean errors reached 21%)."}, "notes": ["Perturbation theory here doesn't take r²SCAN with spin, so the electronic permittivity is HSE06's, on the same structure.", "The indices and the reflectance, at normal incidence, hold well below the gap and above the vibrations, and the polarisability is by Clausius and Mossotti's relation. A single permittivity is a mean over directions, and the single index and the reflectance follow from the mean electronic permittivity. The principal indices are listed lowest first, and the birefringence is their spread.", "Tensors have x along a and y in the plane of a and b, and a Born tensor is that of the atom at its site's listed position, with a row for each direction of the field. An element's sites are numbered in the structure's order.", "The listed frequencies are harmonic, at Γ and transverse, with each degenerate set given once. Stability away from Γ wasn't calculated.", "The remaining notes are on the crystal's structure and ground state.", "The crystal's structure is within 0.1 Å of space group R-3c.", "In our tests on oxides, the gap in r²SCAN with a U missed measured ones by 0.5 eV on average, and was about as often too wide as too narrow.", "r²SCAN+U can choose the wrong magnetic order, or give one to a crystal that really has none.", "With a U, an order of the d orbitals can distort a crystal far more than it really does."], "values": {"static_permittivity": 14.4, "electronic_permittivity": 4.48, "ionic_permittivity": 9.97, "refractive_index": 2.12, "principal_refractive_indices": [2.064, 2.078, 2.204], "birefringence": 0.14, "reflectance_below_the_gap": 0.128, "electronic_polarisability_Å3_per_formula_unit": 16.0, "static_permittivity_tensor": [[14.7, 0, 0.5], [0, 14.5, 0], [0.5, 0, 14.1]], "electronic_permittivity_tensor": [[4.68, 0, 0.28], [0, 4.32, 0], [0.28, 0, 4.44]], "born_charges_e": [{"site": "Ca1", "mean": 2.61, "tensor": [[2.9, 0, -0.34], [0, 2.61, 0], [-0.38, 0, 2.31]]}, {"site": "Ca2", "mean": 2.6, "tensor": [[2.23, 0.16, -0.14], [0.23, 2.82, 0.38], [-0.11, 0.24, 2.74]]}, {"site": "Zn", "mean": 2.09, "tensor": [[2.81, 0, 1.1], [0, 1.31, 0], [1.05, 0, 2.16]]}, {"site": "Co", "mean": 2.95, "tensor": [[3.49, 0.04, 0.33], [0.03, 2.83, 0.23], [0.38, 0.22, 2.52]]}, {"site": "O1", "mean": -2.16, "tensor": [[-2.89, 0.67, 0.2], [0.57, -1.9, -0.16], [0.06, -0.25, -1.7]]}, {"site": "O2", "mean": -2.16, "tensor": [[-2.15, -0.63, -0.37], [-0.59, -2.62, -0.28], [-0.39, -0.45, -1.7]]}, {"site": "O3", "mean": -2.1, "tensor": [[-1.79, 0.04, -0.23], [-0.13, -1.67, 0.52], [-0.09, 0.49, -2.83]]}], "infrared_active_frequencies_cm-1": [146, 154, 173, 177, 181, 195, 201, 205, 232, 242, 243, 276, 280, 284, 284, 288, 316, 325, 340, 395, 403, 410, 412, 450, 453, 464, 515, 523, 529, 543, 575, 576, 583], "permittivity_that_each_adds": [0.21, 0.19, 0.16, 0.13, 0.22, 0.01, 0.03, 0.01, 0.04, 1.6, 1.49, 0.14, 0.75, 1.21, 0.04, 1.75, 0.0, 0.0, 0.02, 0.0, 0.0, 0.04, 0.03, 0.2, 0.16, 0.11, 0.21, 0.31, 0.54, 0.03, 0.02, 0.16, 0.16], "other_optical_frequencies_cm-1": [113, 114, 171, 175, 185, 189, 204, 209, 218, 222, 237, 242, 243, 250, 258, 274, 286, 303, 395, 403, 433, 445, 446, 486, 507, 507, 550, 552, 630, 642], "highest_polar_longitudinal_frequency_cm-1": 680}, "structure": {"cell": {"a": 8.734, "b": 9.015, "c": 6.344, "beta": 92.37}, "sites": [["Ca", "4e", 0, 0.1152, 0.25], ["Ca", "8f", 0.1832, 0.4322, 0.3848], ["Zn", "4e", 0, 0.7474, 0.25], ["Co", "4c", 0.25, 0.25, 0], ["O", "8f", 0.0677, 0.3517, 0.0486], ["O", "8f", 0.1301, 0.0852, 0.9197], ["O", "8f", 0.2294, 0.3152, 0.7141]], "relaxed_in": "r²SCAN+U (U = 2.3 eV on Co)", "starting_structure": "a guess, made by putting other elements into another crystal's structure, and relaxing or resizing it with learned potentials"}, "ground_state": {"method": "r²SCAN+U", "program": "dft", "energy_above_hull_meV_per_atom": 3, "magnetic_order": "antiferromagnetic"}, "notes_on_the_results": {"notes": ["Of the 9.97 that the ions add to the mean permittivity, 1.75 comes from the vibration at 288 cm⁻¹ (kinetic energy 35% O, 29% Ca, 25% Zn and 11% Co), 1.60 from that at 242 cm⁻¹ (65% Ca, 20% O and 12% Co) and 1.49 from that at 243 cm⁻¹ (68% Ca, 18% O and 10% Co). The lowest vibration that adds 0.1 or more is at 146 cm⁻¹ (74% Zn and 13% Co), and adds 0.21. The polar vibrations' mean frequency, weighted by what each adds and taken over inverse squares, is 263 cm⁻¹.", "The lowest optical vibration's kinetic energy is 85% Zn, and the highest one's 100% O.", "The structure's symmetry forbids piezoelectricity.", "For comparison, the crystal was relaxed again and calculated wholly in PBEsol, with a U of 3.32 eV on Co. Its volume there is 1.5% smaller. Its gap on the k-mesh is then 0.99 eV. That gives a mean electronic permittivity of 5.81 and a static one of 16.6, with the lowest vibration at 110 cm⁻¹. That relaxation, and any run in PBEsol with phonons or Berry phases, count in this record's times, but not in its values.", "The remaining notes are on the crystal's structure and ground state.", "The crystal's relaxation began in space group R-3c with 22 atoms in the primitive cell, and didn't keep that symmetry."]}, "run_times": {"this_property": ["r²SCAN+U finite-difference Γ-point phonons with their ground state (22 atoms, 54 k-points, spin-polarised): 30 min on 16 vCPUs (Intel Xeon).", "r²SCAN+U single point with Berry-phase polarisation, 34 runs (22 atoms, 5×5×5 k-mesh, spin-polarised): 51 s to 2.8 min each on 16 vCPUs (Intel Xeon), summing to 48 min.", "HSE06 single point (22 atoms, 16 k-points, spin-polarised): 17 min on 16 vCPUs (Intel Xeon).", "HSE06 DFPT permittivity and Born charges with their ground state (22 atoms, 16 k-points, further k-points of its own for the field's response, spin-polarised): 36 min on 16 vCPUs (Intel Xeon).", "PBEsol+U single point, 4 runs (22 atoms, spin-polarised): from 14 s (24 k-points, light settings) to 29 s (36 k-points) on 4 vCPUs (AMD EPYC), summing to 81 s.", "PBEsol+U search for the lowest filling of the orbitals, 2 runs (22 atoms, 12 k-points, spin-polarised, light settings): 15 to 80 s each on 4 vCPUs (AMD EPYC).", "PBEsol+U relaxation, 2 runs (22 atoms, spin-polarised): 23 s (36 k-points, 7 steps) and 34 s (150 k-points, 2 steps) on 16 vCPUs (AMD EPYC).", "PBEsol+U single point with band energies, 2 runs (22 atoms, 150 k-points, spin-polarised): 21 s (bands at 53 k-points) and 39 s (bands at 222 k-points) on 16 vCPUs (AMD EPYC).", "PBEsol+U DFPT Γ-point phonons, permittivity and Born charges with their ground state (22 atoms, 96 k-points, 384-point k-mesh for the field's response in a reduced basis, spin-polarised): 84 min on 32 vCPUs (Intel Xeon).", "Together these used 81 vCPU-hours."]}}